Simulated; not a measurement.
{"formula": "C15H15NO3S", "space_group": "P-1", "property": "refractive index and optical absorption", "method": {"name": "r²SCAN+rVV10 by independent particles, moved to HSE06's gap, without excitons, local fields, phonons or spin–orbit coupling", "program": "dft", "known_error": "In our tests on three crystals of molecules or rare-gas atoms the refractive index was 6 to 9% too high, partly because their relaxed cells are denser than the measured ones."}, "notes": ["Local fields, which are strong in a molecule or a molecular ion, would lower the index most along its bonds, and can halve the birefringence, though they hardly changed a carbonate's.", "The onsets rest on HSE06's gap, which is too narrow in such crystals, and leave out excitons, which lower a real edge and so take back much of that error, or reverse it. In our two tests, that gap lay 0.3 and 0.4 eV above the measured edge of absorption.", "Coordinates of k are in the reciprocal axes of the conventional cell.", "The remaining notes are on the crystal's structure and ground state.", "In a crystal of molecules, the gap in r²SCAN+rVV10 was typically 35 to 45% narrower than by G₀W₀ in our tests."], "structure": {"cell": {"a": 6.35, "b": 10.281, "c": 10.626, "alpha": 81.35, "beta": 72.67, "gamma": 84.3}, "sites": [["C", "2i", 0.0075, 0.1747, 0.0192], ["C", "2i", -0.014, 0.5117, 0.7343], ["C", "2i", 0.0027, 0.3918, 0.8303], ["C", "2i", 0.1507, 0.7038, 0.1456], ["C", "2i", 0.1473, 0.8129, 0.0517], ["C", "2i", 0.1569, 0.2714, 0.9965], ["C", "2i", 0.1582, 0.3817, 0.9019], ["C", "2i", 0.1683, 0.8983, 0.5992], ["C", "2i", 0.2387, 0.9956, 0.6525], ["C", "2i", 0.2921, 0.7792, 0.5863], ["C", "2i", 0.3144, 0.4874, 0.8847], ["C", "2i", 0.4275, 0.9729, 0.6961], ["C", "2i", 0.4538, 0.1489, 0.316], ["C", "2i", 0.5018, 0.0757, 0.7569], ["C", "2i", 0.4823, 0.7545, 0.6278], ["H", "2i", -0.0085, 0.9095, 0.9061], ["H", "2i", 0.0206, 0.9135, 0.5666], ["H", "2i", 0.1465, 0.0903, 0.6598], ["H", "2i", 0.2711, 0.692, 0.2009], ["H", "2i", 0.2662, 0.8873, 0.0331], ["H", "2i", 0.2725, 0.2644, 0.055], ["H", "2i", 0.2371, 0.5859, 0.8694], ["H", "2i", 0.3018, 0.4604, 0.6156], ["H", "2i", 0.3071, 0.1692, 0.2824], ["H", "2i", 0.3687, 0.4807, 0.9735], ["H", "2i", 0.3191, 0.9169, 0.2804], ["H", "2i", 0.4219, 0.1723, 0.7375], ["H", "2i", 0.4197, 0.3378, 0.3828], ["H", "2i", 0.4613, 0.4784, 0.8004], ["H", "2i", 0.4611, 0.0502, 0.8649], ["O", "2i", 0.0193, 0.7041, 0.4739], ["O", "2i", 0.1744, 0.4108, 0.2494], ["O", "2i", 0.4085, 0.6148, 0.4102], ["N", "2i", 0.1696, 0.5271, 0.6246], ["S", "2i", 0.216, 0.6587, 0.5105]], "relaxed_in": "r²SCAN+rVV10", "starting_structure": "a measured one from the Crystallography Open Database"}, "values": {"refractive_index_at_long_wavelengths": 1.76, "electronic_permittivity": 3.09, "refractive_index_at_589_nm": 1.8, "refractive_index_at_589_nm_by_polarisation": {"at 39° from c": 1.66, "at 32° from b": 1.85, "at 30° from a": 1.89}, "birefringence_at_long_wavelengths": 0.202, "birefringence_at_589_nm": 0.229, "abbe_number": 25, "onset_of_direct_absorption_at_1_per_μm_eV": 4.79, "onset_above_band_gap_eV": 0.01, "onset_of_direct_absorption_at_10_per_μm_eV": 4.95, "direct_absorption_at_589_nm_per_μm": 0, "efficiency_of_an_ideal_solar_cell_0.5_μm_thick_by_direct_absorption_percent": 0.0}, "ground_state": {"method": "r²SCAN+rVV10", "program": "dft", "energy_above_hull_meV_per_atom": 192, "magnetic_order": "none"}, "notes_on_the_results": {"notes": ["Every transition is moved up by 0.78 eV, which makes the least direct gap 4.78 eV, as in HSE06. That is also its band gap, to within 0.02 eV.", "The transition across r²SCAN+rVV10's least direct gap, at the zone-boundary point k = (0.5, 0, 0), is weak: its Kane energy 2|p|²/m is 0.25 eV, as a mean over polarisations. The first transition at that point whose mean Kane energy is 1 eV or more lies 0.45 eV higher.", "Some polarisation reaches 1 per μm at 4.78 eV, and at 4.94 eV all of them do, a spread of 0.16 eV. The first polarisation lies at 47° from b and the last at 50° from c, 84° apart.", "Up to 12 eV, the mean ε₂, smoothed by 0.1 eV, has peaks of 4.7 at 5.4 eV, 4.9 at 6.1 eV and 0.96 at 7.8 eV.", "The remaining notes are on the crystal's structure and ground state.", "Its volume ends 8% smaller than in the measured structure from which it began. The calculation leaves out thermal and zero-point expansion."]}, "run_times": {"this_property": ["HSE06 single point with band energies (70 atoms, 12 k-points, bands at 6 k-points): 60 s on 32 vCPUs (Intel Xeon).", "r²SCAN+rVV10 single point with independent-particle optics (70 atoms, 32 k-points, 267 bands, k·p interpolation between the k-points): 37 s on 16 vCPUs (AMD EPYC).", "r²SCAN+rVV10 single point with independent-particle optics (70 atoms, 32 k-points, 1 k-point for the optics, 104 empty bands): 73 s on 16 vCPUs (Intel Xeon).", "Together these used 61 vCPU-minutes."]}}